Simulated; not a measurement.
{"formula": "La2Co9Al", "space_group": "Cmmm", "property": "orbital make-up of the electronic states", "method": {"name": "r²SCAN, with Löwdin's projections of the states", "program": "our DFT code", "known_error": "In our tests on 61 crystals, our DFT code and VASP agreed within 0.05 eV on a centre and 1 point on a share nine times in ten, but another choice of orbitals often changes a share by 10 to 60% of itself, and typically moves a centre by 0.1 eV, or by 0.3 for an early metal's d and 0.7 for a metal's p."}, "notes": ["Our DFT code projects the states on free atoms' orbitals, made orthogonal by Löwdin's method, and our own script averages over energy, so counts and shares are approximate.", "A shell's centre is the mean energy of the middle 80% of its filled states, over all its element's atoms, and its marks are the means around their 10% and 90% points. Its count includes its share of the bonds, so a formally empty shell has one too.", "Energies are from the Fermi level, and states are counted down to −12 eV, or −17 for La 5d and Al 3p. A shell may have gaps between its marks, so its centre is a mean and needn't be a level. Weight in a distant band can pull a mark far out, and the centre too.", "Densities of states are of both spins, and are converged to about 5%, except beside narrow peaks and in dips. Those at the Fermi level are averaged over about 0.1 eV, so beside a steep edge they take in its tail.", "The rest of the states lies in shells that aren't named, such as most elements' outer s, or in no orbital, as between the atoms. Most metals' empty p shells aren't projected on, so their neighbours' counts and shares take in part of that weight.", "The d shell of La is wide enough to take in part of the neighbours' states, so its weight in the filled states and at the Fermi level can be too high.", "The f shell of La is empty in the free atom, so its count is mixed in from other states, and its weight in the filled states and at the Fermi level depends much on the projection.", "The remaining notes are on the crystal's structure and ground state.", "r²SCAN puts the magnetic metals Cr, Fe and Co too low in energy beside many of their compounds, so one that has been made can seem unstable, most of all where that element is among its competing phases.", "r²SCAN can give a metal moments that are too large, or that the real one lacks, and can choose the wrong order."], "values": {"filled_shells": {"La 5d": {"electrons_per_atom": 2.6, "centre_eV": -2.83, "lower_mark_eV": -5.5, "upper_mark_eV": -0.6}, "La 4f": {"electrons_per_atom": 0.2, "centre_eV": -1.88, "lower_mark_eV": -4.0, "upper_mark_eV": -0.3}, "Co 3d": {"electrons_per_atom": 7.7, "centre_eV": -2.63, "lower_mark_eV": -4.4, "upper_mark_eV": -0.9}, "Al 3p": {"electrons_per_atom": 2.5, "centre_eV": -3.13, "lower_mark_eV": -7.2, "upper_mark_eV": -0.7}}, "states_at_the_fermi_level_per_eV_per_atom": 0.78, "mean_states_per_eV_per_atom_in_ranges_from_the_fermi_level": {"−1.5 to 0 eV": 0.9, "−0.3 to 0 eV": 0.74, "0 to 0.3 eV": 0.9, "0 to 1.5 eV": 1.06}, "shares_at_the_fermi_level_percent": {"Co 3d": 71, "La 5d": 11, "Al 3p": 4, "La 4f": 2, "the rest": 12}, "states_at_the_fermi_level_per_eV_per_atom_of_its_element": {"La 5d": 0.52, "La 4f": 0.076, "Co 3d": 0.73, "Al 3p": 0.4}}, "structure": {"cell": {"a": 4.984, "b": 9.17, "c": 7.923}, "sites": [["La", "4k", 0, 0, 0.2354], ["Co", "2b", 0.5, 0, 0], ["Co", "4e", 0.25, 0.25, 0], ["Co", "4f", 0.25, 0.25, 0.5], ["Co", "8n", 0, 0.3058, 0.2482], ["Al", "2c", 0.5, 0, 0.5]], "relaxed_in": "r²SCAN", "starting_structure": "a guess, made by putting other elements into another crystal's structure, and relaxing or resizing it with learned potentials"}, "ground_state": {"method": "r²SCAN", "program": "our DFT code", "energy_above_hull_meV_per_atom": 84, "magnetic_order": "ferromagnetic"}, "notes_on_the_results": {"notes": ["Within 1.5 eV of the Fermi level the density of states, per eV and atom and averaged over about 0.1 eV, is highest (1.42) at +0.70 eV. Within 1.5 eV of the Fermi level it is lowest (0.70) at +1.30 eV."]}, "run_times": {"this_property": ["Our DFT code, r²SCAN single point with density of states (12 atoms, 320 k-points, 2,025-point k-mesh for the density of states, spin-polarised): 2.4 min on 16 vCPUs (Intel Xeon)."]}}